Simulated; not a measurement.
{"formula": "Ti5Fe4Ir", "space_group": "P4/mmm", "property": "orbital make-up of the electronic states", "method": {"name": "r²SCAN, with Löwdin's projections of the states", "program": "our DFT code", "known_error": "In our tests on 61 crystals, our DFT code and VASP agreed within 0.05 eV on a centre and 1 point on a share nine times in ten, but another choice of orbitals often changes a share by 10 to 60% of itself, and typically moves a centre by 0.1 eV, or by 0.3 for an early metal's d and 0.7 for a metal's p."}, "notes": ["Our DFT code projects the states on free atoms' orbitals, made orthogonal by Löwdin's method, and our own script averages over energy, so counts and shares are approximate.", "A shell's centre is the mean energy of the middle 80% of its filled states, over all its element's atoms, and its marks are the means around their 10% and 90% points. Its count includes its share of the bonds, so a formally empty shell has one too.", "Energies are from the Fermi level, and states are counted down to −12 eV, or −17 for Ti 3d. A shell may have gaps between its marks, so its centre is a mean and needn't be a level. Weight in a distant band can pull a mark far out, and the centre too.", "Densities of states are of both spins, and are converged to about 5%, except beside narrow peaks and in dips. Those at the Fermi level are averaged over about 0.1 eV, so beside a steep edge they take in its tail.", "The rest of the states lies in shells that aren't named, such as most elements' outer s, or in no orbital, as between the atoms. Most metals' empty p shells aren't projected on, so their neighbours' counts and shares take in part of that weight.", "These states are calculated without spin–orbit coupling, which would split Ir 5d.", "The remaining notes are on the crystal's structure and ground state.", "r²SCAN puts the magnetic metals Cr, Fe and Co too low in energy beside many of their compounds, so one that has been made can seem unstable, most of all where that element is among its competing phases.", "r²SCAN can give a metal moments that are too large, or that the real one lacks, and can choose the wrong order."], "caution": "The crystal's structure or ground state is in some doubt; see the notes after the results.", "values": {"filled_shells": {"Ti 3d": {"electrons_per_atom": 2.9, "centre_eV": -2.18, "lower_mark_eV": -4.2, "upper_mark_eV": -0.6}, "Fe 3d": {"electrons_per_atom": 6.9, "centre_eV": -2.07, "lower_mark_eV": -3.4, "upper_mark_eV": -0.7}, "Ir 5d": {"electrons_per_atom": 8.0, "centre_eV": -3.86, "lower_mark_eV": -5.4, "upper_mark_eV": -2.0}}, "states_at_the_fermi_level_per_eV_per_atom": 0.55, "mean_states_per_eV_per_atom_in_ranges_from_the_fermi_level": {"−1.5 to 0 eV": 0.99, "−0.3 to 0 eV": 0.59, "0 to 0.3 eV": 0.53, "0 to 1.5 eV": 0.93}, "shares_at_the_fermi_level_percent": {"Fe 3d": 45, "Ti 3d": 33, "Ir 5d": 3, "the rest": 19}, "states_at_the_fermi_level_per_eV_per_atom_of_its_element": {"Ti 3d": 0.37, "Fe 3d": 0.62, "Ir 5d": 0.17}}, "structure": {"cell": {"a": 3.003, "c": 15.196}, "sites": [["Ti", "1a", 0, 0, 0], ["Ti", "2g", 0, 0, 0.1976], ["Ti", "2g", 0, 0, 0.3917], ["Fe", "2h", 0.5, 0.5, 0.0992], ["Fe", "2h", 0.5, 0.5, 0.2989], ["Ir", "1d", 0.5, 0.5, 0.5]], "relaxed_in": "r²SCAN", "starting_structure": "a calculated one from the Alexandria database"}, "ground_state": {"method": "r²SCAN", "program": "our DFT code", "energy_above_hull_meV_per_atom": 19, "magnetic_order": "ferrimagnetic", "kind_of_order_is_decided_in_this_method": false}, "notes_on_the_results": {"notes": ["Within 1.5 eV of the Fermi level the density of states, per eV and atom and averaged over about 0.1 eV, is highest (1.51) at +1.45 eV. Within 1.5 eV of the Fermi level it is lowest (0.42) at +0.30 eV.", "The remaining notes are on the crystal's structure and ground state.", "The magnetic order is undecided, since the lowest states are too close to rank with confidence."]}, "run_times": {"this_property": ["Our DFT code, r²SCAN single point with density of states, 2 runs (10 atoms, 2,420-point k-mesh for the density of states, spin-polarised): 2.7 min (432 k-points) and 5.0 min (1,296 k-points) on 16 vCPUs (AMD EPYC)."]}}